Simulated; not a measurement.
{"guest": "Sc", "face": "NiSi(010)", "about": "Sc in place of Si, from the face inwards. That bears on whether it gathers at the face of a growing film of NiSi, or is buried in it. The face was cut from the crystal with a = 5.16, b = 3.36, c = 5.60 Å, with Ni and Si outermost.", "method": "Plane-wave PAW DFT in VASP 6.6.1, with its usual datasets at 450 eV. rev-vdW-DF2 made the structures, from the proposals of the learned potential PET-MAD. RPBE, BEEF-vdW and r²SCAN+rVV10 are single points on those, with all lengths scaled to each one's own lattice. The face is an ideal one, in a small cell with no other defect, and energies are electronic unless they say otherwise. The slab is Ni28Si28, 10.0 Å thick with its lowest 16 atoms held, in a cell of 0.58 nm² by 23.6 Å. Its k-mesh is 3×3 for structures and 5×5 for energies, which are extrapolated from a Gaussian smearing of 0.2 eV, and have a dipole correction. The slab's runs have no spin, and each state was tested for a magnet from one start in rev-vdW-DF2. Against rev-vdW-DF2's, lengths are +1.0% in RPBE, +0.5% in BEEF-vdW, -0.8% in r²SCAN+rVV10. The guest is counted from solid Sc, and the atom that it replaces from solid Si, which needn't be in equilibrium with this compound.", "search": "One Si atom was replaced in each of 4 of its planes. At each site, PET-MAD relaxed 32 starts up to 1.5 Å off the site, and DFT the lowest one or two that stayed within 2.4 Å of it and left the other atoms on theirs. Any structure in which whole planes of the film had slid was set aside, even if lower, since these values are for the unfaulted film. The guest may be lower between the atoms, on top of the face, or where a neighbour has filled the site, none of which is sought here, and nor is any barrier.", "known_errors": ["Our check against measurements, mostly quoted ones, had only lone atoms in pure metals, with no halogen and only two on a lattice site. It added the interstitials' zero-point energies. For the deepest H's energy against the enthalpy of solution in the bulk, in 14 cases (H), rev-vdW-DF2 was off by a mean 0.11 eV (24% of their mean size), and by 21% in the changes between them, which met our mark. The first figure is 42% in RPBE, 52% in BEEF-vdW and 23% in r²SCAN+rVV10. For the face's state against the deepest, beside the enthalpy of segregation, in 15 cases (C, S, Si and H), rev-vdW-DF2 was off by a mean 0.29 eV (23% of their mean size), and by 56% in the changes between them, which missed our mark. The first figure is 25% in RPBE, 25% in BEEF-vdW and 30% in r²SCAN+rVV10. Those on a lattice site were off by 0.70 eV (50%) and 0.75 eV (79%), against measurements that we had marked beforehand as weak.", "In random samples, the differences between a case's states and tops moved by a mean 0.01 eV (1% of their mean size) and at most 0.10 eV, in 174 cases, with two more k-points each way in rev-vdW-DF2. Lone atoms' formation energies then moved by a mean 0.01 eV (1% of their mean size) and at most 0.14 eV, in 171 cases. The Bader charges' grid wasn't tested.", "Our DFT code, a second code with its own datasets, differed on the energies between states and tops by a mean 0.02 eV (1% of their mean size) and at most 0.14 eV, in 122 cases, and in r²SCAN+rVV10 by a mean 0.02 eV (1% of their mean size) and at most 0.15 eV, in 122 cases. It didn't repeat the formation energies.", "On lattice sites, a larger slab moved those differences in rev-vdW-DF2 by a mean 0.11 eV (13% of their mean size) and at most 0.53 eV, in 18 cases, and the formation energies by a mean 0.09 eV (5% of their mean size) and at most 0.59 eV, in 20 cases.", "Between the atoms, a larger slab moved those differences in rev-vdW-DF2 by a mean 0.08 eV (4% of their mean size) and at most 0.37 eV, in 9 cases, and the formation energies by a mean 0.05 eV (4% of their mean size) and at most 0.20 eV, in 9 cases.", "With three times the starts, on the same potential, 1 of 119 states and 1 of 15 tops were new or over 0.05 eV lower."], "sites": [{"site_under_the_outermost_atoms_Å": 0.0, "the_guest_lies": "in the site", "formation_energy_eV": {"rev-vdW-DF2": -0.97, "RPBE": -0.91, "BEEF-vdW": -1.02, "r²SCAN+rVV10": -1.11, "range": "0.20 eV, 20% of their mean size", "signs": "agree"}, "energy_over_that_at_5.0_Å_eV": {"rev-vdW-DF2": -1.26, "RPBE": -1.28, "BEEF-vdW": -1.3, "r²SCAN+rVV10": -1.46, "range": "0.20 eV, 15% of their mean size", "signs": "agree"}, "in_rev-vdW-DF2": {"move_off_the_site_Å": 0.6, "height_over_the_clean_face's_outermost_atoms_Å": 0.38, "nearest_neighbours_Å": {"Ni": [2.51, 2.7, 2.73, 2.74], "Si": [2.88, 2.93]}, "bader_charge_e": 1.4, "largest_move_of_a_film_atom_Å": 0.15, "it_and_its_neighbours_Å": "Sc 0.00 0.00 0.38; Ni 1.26 0.01 -1.79; Ni -2.65 -0.10 -0.13; Ni -1.05 -1.41 -1.70; Ni -1.43 2.30 -0.08; Si 0.17 2.10 -1.59; Si 2.82 0.73 0.06"}}, {"site_under_the_outermost_atoms_Å": 1.6, "the_guest_lies": "in the site", "formation_energy_eV": {"rev-vdW-DF2": -0.01, "RPBE": 0.07, "BEEF-vdW": -0.08, "r²SCAN+rVV10": 0.07, "range": "0.15 eV, of values near zero", "signs": "differ"}, "energy_over_that_at_5.0_Å_eV": {"rev-vdW-DF2": -0.3, "RPBE": -0.3, "BEEF-vdW": -0.36, "r²SCAN+rVV10": -0.28, "range": "0.08 eV, 26% of their mean size", "signs": "agree"}, "in_rev-vdW-DF2": {"move_off_the_site_Å": 0.34, "height_over_the_clean_face's_outermost_atoms_Å": -1.47, "nearest_neighbours_Å": {"Ni": [2.42, 2.46, 2.52, 2.57, 2.61, 2.68], "Si": [2.78, 2.87, 2.92, 2.94]}, "bader_charge_e": 1.39, "largest_move_of_a_film_atom_Å": 0.46, "it_and_its_neighbours_Å": "Sc 0.00 0.00 -1.47; Ni 0.01 -1.69 0.26; Ni 1.39 1.14 0.20; Ni 0.03 -1.48 -3.50; Ni -0.13 2.56 -1.61; Ni 1.34 1.06 -3.44; Ni -2.50 0.97 -1.54; Si -2.18 -0.65 0.12; Si -2.17 -0.53 -3.27; Si 2.25 -1.01 0.11; Si 2.79 0.92 -1.59"}}, {"site_under_the_outermost_atoms_Å": 3.3, "the_guest_lies": "in the site", "formation_energy_eV": {"rev-vdW-DF2": -0.02, "RPBE": 0.03, "BEEF-vdW": -0.06, "r²SCAN+rVV10": 0.01, "range": "0.09 eV, of values near zero", "signs": "too near zero to tell"}, "energy_over_that_at_5.0_Å_eV": {"rev-vdW-DF2": -0.32, "RPBE": -0.34, "BEEF-vdW": -0.34, "r²SCAN+rVV10": -0.35, "range": "0.03 eV, 9% of their mean size", "signs": "agree"}, "in_rev-vdW-DF2": {"move_off_the_site_Å": 0.36, "height_over_the_clean_face's_outermost_atoms_Å": -3.17, "nearest_neighbours_Å": {"Ni": [2.46, 2.51, 2.53, 2.58, 2.58, 2.7], "Si": [2.81, 2.86, 2.96, 2.97, 2.98]}, "bader_charge_e": 1.42, "largest_move_of_a_film_atom_Å": 0.51, "it_and_its_neighbours_Å": "Sc 0.00 0.00 -3.17; Ni 1.43 0.10 -5.17; Ni 1.59 0.20 -1.23; Ni -1.05 -1.50 -1.42; Ni -0.99 -1.42 -5.08; Ni -2.58 -0.06 -3.30; Ni -1.25 2.39 -3.26; Si 0.33 2.25 -1.53; Si 0.31 2.21 -4.96; Si 2.83 0.85 -3.27; Si -0.73 -2.88 -3.25; Si 1.30 -2.08 -1.47"}}, {"site_under_the_outermost_atoms_Å": 5.0, "the_guest_lies": "in the site", "formation_energy_eV": {"rev-vdW-DF2": 0.29, "RPBE": 0.38, "BEEF-vdW": 0.28, "r²SCAN+rVV10": 0.35, "range": "0.10 eV, 31% of their mean size", "signs": "agree"}, "in_rev-vdW-DF2": {"move_off_the_site_Å": 0.28, "height_over_the_clean_face's_outermost_atoms_Å": -4.86, "nearest_neighbours_Å": {"Ni": [2.42, 2.44, 2.53, 2.54, 2.55, 2.63], "Si": [2.79, 2.84]}, "bader_charge_e": 1.4, "largest_move_of_a_film_atom_Å": 0.41, "it_and_its_neighbours_Å": "Sc 0.00 0.00 -4.86; Ni 0.11 -1.47 -6.77; Ni 0.08 -1.53 -2.95; Ni 1.43 1.08 -3.08; Ni 1.40 1.05 -6.71; Ni -0.10 2.55 -4.92; Ni -2.43 1.02 -4.92; Si -2.16 -0.53 -3.16; Si -2.13 -0.54 -6.65"}}], "run_times": ["rev-vdW-DF2 single points on a crystal at several volumes in VASP, 3 runs (2 to 8 atoms): 395 to 1,259 s each on 16 vCPUs (AMD EPYC).", "RPBE single points on a crystal at several volumes in VASP, 3 runs (2 to 8 atoms): 23 to 200 s each on 16 vCPUs (AMD EPYC).", "BEEF-vdW single points on a crystal at several volumes in VASP, 3 runs (2 to 8 atoms): 395 to 592 s each on 16 vCPUs (AMD EPYC).", "r²SCAN+rVV10 single points on a crystal at several volumes in VASP, 3 runs (2 to 8 atoms): 231 to 719 s each on 16 vCPUs (AMD EPYC).", "a search with the learned potential PET-MAD, 5 runs (56 atoms): 44 to 58 s each on 16 vCPUs (AMD EPYC, Intel Xeon).", "rev-vdW-DF2 relaxation of a slab in VASP, with the learned potential PET-MAD choosing the steps, 7 runs (56 atoms): 350 to 747 s each on 16 vCPUs (AMD EPYC, Intel Xeon).", "rev-vdW-DF2 single point on a slab in VASP, with Bader's charges by critic2, 5 runs (56 atoms): 396 to 626 s each on 16 vCPUs (AMD EPYC, Intel Xeon).", "RPBE, BEEF-vdW and r²SCAN+rVV10 single points on a slab in VASP, 5 runs (56 atoms): 1,938 to 2,380 s each on 16 vCPUs (AMD EPYC, Intel Xeon).", "rev-vdW-DF2 test for spin in VASP, 5 runs (56 atoms): 1,442 to 5,283 s each on 16 vCPUs (AMD EPYC, Intel Xeon)."]}